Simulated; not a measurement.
{"formula": "La3NbO7", "space_group": "C222_1", "property": "lattice thermal conductivity", "of": {"temperature_K": 300}, "method": {"name": "harmonic phonons by finite displacements in r²SCAN", "program": "Our DFT code for the forces and phonopy 4.13 for the interpolation, with our own scripts for the force constants and sums", "known_error": "In our tests of r²SCAN, 11 of 136 crystals with a measured structure had an imaginary mode, and in 7 crystals whose lowest mode was at 20i to 73i cm⁻¹, VASP's lay within 9 cm⁻¹ of it."}, "notes": ["The remaining notes are on the crystal's structure and ground state.", "In a wide-gap oxide of Ti, V, Nb, Ta, Mo or W, the gap in r²SCAN is typically 0 to 15% below the measured edge of absorption, by our tests."], "caution": "Some of these results are doubtful; see the notes after them.", "structure": {"cell": {"a": 7.774, "b": 11.052, "c": 7.824}, "sites": [["La", "4a", 0.0198, 0, 0], ["La", "8c", 0.2339, 0.2672, 0.7556], ["Nb", "4a", 0.5009, 0, 0], ["O", "4b", 0, 0.1285, 0.25], ["O", "4b", 0, 0.552, 0.25], ["O", "4b", 0, 0.8655, 0.25], ["O", "8c", 0.1779, 0.3772, 0.0333], ["O", "8c", 0.1963, 0.38, 0.478]], "relaxed_in": "r²SCAN", "starting_structure": "a calculated one from the Alexandria database"}, "values": {"conductivity_W_per_m_K": null}, "ground_state": {"method": "r²SCAN", "program": "our DFT code", "energy_above_hull_meV_per_atom": 8, "magnetic_order": "none"}, "notes_on_the_results": {"notes": ["No conductivity was calculated, since the Boltzmann equation needs every phonon to be real.", "There are imaginary modes at 3 of the 6 wavevectors that were calculated. The lowest calculated mode is 64i cm⁻¹ at Γ. It has 84% of its kinetic energy on Nb, and moves the atoms mostly along c. Nb moves furthest. So the crystal would distort at 0 K, unless zero-point motion prevents it. Heat can make such a structure stable, which harmonic phonons can't show.", "The remaining notes are on the crystal's structure and ground state.", "The crystal lies 8 meV per atom above another structure of this formula, a measured one (COD 1001651) in space group Pnma."]}, "run_times": {"this_property": ["Our DFT code, r²SCAN single point, 39 runs (22 atoms, 32 k-points): 28 to 39 s each on 4 vCPUs (AMD EPYC), summing to 22 min.", "Our DFT code, r²SCAN single point, 119 runs (44 atoms, 16 k-points): 16 to 31 s each on 16 vCPUs (AMD EPYC), summing to 41 min.", "Our DFT code, r²SCAN DFPT permittivity and Born charges with their ground state (22 atoms, 36 k-points, further k-points of its own for the field's response): 33 s on 16 vCPUs (AMD EPYC).", "phonopy, phonon spectrum and thermal properties from given force constants (22 atoms): 4 s on 4 vCPUs (AMD EPYC).", "phonopy, phonon density of states from given force constants (22 atoms): 2 s on 4 vCPUs (AMD EPYC).", "Together these used 13 vCPU-hours."]}}